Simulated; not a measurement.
{"formula": "Ba2MgAs2", "space_group": "P2_1/c", "property": "electric field gradients and quadrupole couplings", "method": {"name": "r²SCAN+rVV10", "program": "dft", "known_error": "In our tests on 74 crystals, 83 quadrupole couplings of various elements lay typically 10% from the measured ones, and within 25% four times in five, though small ones can be far off."}, "notes": ["The gradients are for atoms at rest. Vzz is the tensor's principal value of largest size. A coupling is the size of eQVzz/h, for the isotope's tabulated quadrupole moment Q (Stone, IAEA, INDC(NDS)-0833, 2021). A site's number counts its element's sites in the structure's order.", "The remaining notes are on the crystal's structure and ground state.", "The gap in r²SCAN+rVV10 is typically 20 to 30% too narrow, by our tests."], "caution": "Some of these results are doubtful; see the notes after them.", "structure": {"cell": {"a": 9.72, "b": 8.106, "c": 8.154, "beta": 98.88}, "sites": [["Ba", "4e", 0.0799, 0.2256, 0.029], ["Ba", "4e", 0.33, 0.6469, 0.9457], ["Mg", "4e", 0.3822, 0.0831, 0.8501], ["As", "4e", 0.1364, 0.5621, 0.2472], ["As", "4e", 0.4132, 0.1361, 0.1839]], "relaxed_in": "r²SCAN+rVV10", "starting_structure": "a calculated one from the Alexandria database"}, "values": {"sites": {"Ba1": {"Vzz_1e21_V_per_m2": 10.5, "asymmetry": 0.38, "isotope": "137Ba", "quadrupole_coupling_size_MHz": 60.1, "highest_NQR_line_MHz": 30.7}, "Ba2": {"Vzz_1e21_V_per_m2": -9.03, "asymmetry": 0.51, "isotope": "137Ba", "quadrupole_coupling_size_MHz": 51.5, "highest_NQR_line_MHz": 26.9}, "Mg": {"Vzz_1e21_V_per_m2": -0.4, "asymmetry": 0.5, "isotope": "25Mg", "quadrupole_coupling_size_MHz": 1.95, "highest_NQR_line_MHz": 0.558}, "As1": {"Vzz_1e21_V_per_m2": 4.71, "asymmetry": 0.43, "Vzz_axis": "towards a neighbouring Mg", "isotope": "75As", "quadrupole_coupling_size_MHz": 35.4, "highest_NQR_line_MHz": 18.2}, "As2": {"Vzz_1e21_V_per_m2": -4.78, "asymmetry": 0.99, "isotope": "75As", "quadrupole_coupling_size_MHz": 36.0, "highest_NQR_line_MHz": 20.7}}}, "ground_state": {"method": "r²SCAN+rVV10", "program": "dft", "energy_above_hull_meV_per_atom": 0, "magnetic_order": "none"}, "notes_on_the_results": {"notes": ["By Löwdin's projections, As1's p orbital along the axis of Vzz holds 1.40 electrons, and the two across it 1.40 each on average; As2's p orbital along the axis of Vzz holds 1.49 electrons, and the two across it 1.49 each on average. These counts move charge from anions to cations, so they compare only between sites with like neighbours, and to about 0.03 electron. In our tests an imbalance of under 0.2 electron followed the gradient poorly.", "Where the asymmetry is near 1, Vzz's sign and axis say little."]}, "run_times": {"this_property": ["r²SCAN+rVV10 single point with electric field gradients (20 atoms, 60 k-points): 21 s on 16 vCPUs (AMD EPYC).", "r²SCAN+rVV10 single point (20 atoms, 60 k-points): 26 s on 16 vCPUs (AMD EPYC).", "Together these used 13 vCPU-minutes."]}}